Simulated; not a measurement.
{"material": "amorphous Ho₂Mg₂O₅ on monolayer MoSe₂", "family": "amorphous insulators on monolayer channels", "design": {"channel": "MoSe2", "host": "Mg", "guest": "Ho", "share": 0.5, "nitrogen": 0}, "what": "one periodic stack of amorphous Ho₂Mg₂O₅ and monolayer MoSe₂, with two interfaces", "formula": "Ho30Mg30Mo12H8O79Se24", "method": "A stack is periodic, with one perfect trigonal prismatic sheet of 12 formula units between the two faces of a film of the insulator. The film was melted and quenched alone by the learned potential PET-MAD, with every mass set to 25 u, and four hydrogens on each face, which extra anions balance (two H₂O in an oxide). Restraints kept it within 21 Å, the anions apart, and each hydrogen on an anion near its face. That potential, with D3's dispersion, laid the sheet on the film and set the stack's height. Then r²SCAN+rVV10 relaxed its atoms for up to about eight steps at Γ, and r²SCAN at one other k-point lined up the sheet and the film's middle by the potentials at their atoms. The insulator's edges are medians over 6 cells of the glass alone, which PET-MAD quenched and r²SCAN relaxed. They are from PBE0 with 1/ε∞ of exact exchange, in one snapshot of PET-MAD's zero-point and 300 K vibrations. The sheet is cut from the 2H crystal, as r²SCAN+rVV10 relaxes that. Its edges are the free sheet's in HSE06, each moved as spin–orbit coupling moves r²SCAN's. The code is our DFT code, but for the crystal, the spin–orbit shifts and the glass's ε∞, which are VASP's.", "check_against_measurements": {"summary": "This method failed its check, against 20 barriers for holes by photoemission on MoS₂ and WS₂ of one or more layers. A change of insulator was 1.31 eV off (root mean square), where 0.5 was allowed and predicting no change gives 1.28. The values were 1.0 eV off, and the worst, one each of TiO₂ and ZnO, 2.5 eV. Three changes of channel on silica were 0.95 eV off, against 0.57. Six conduction edges by internal photoemission were from 0.4 eV too low to 1.4 eV too high. These figures are from before hydrogen was tethered to the anions in the melt. The channel's gap, which the barrier for electrons subtracts, is unchecked, as are the density, the permittivity and the bonds.", "properties": {}}, "known_limit": "Where our DFT code holds a lanthanide's 4f shell in the core, it uses pslibrary's PAW files with an added f projector. That projector was set by agreement with VASP, so a repeat in VASP isn't wholly independent.", "caveats": ["The barriers rest on the dipoles of the film's faces, which the potential and the assumed amount of hydrogen set, and the standard errors leave that out. The potential feels no long-range field, and nothing keeps a film unpolarised. So a stack's barriers are for the film's middle, between faces whose own can differ by 2 eV. An insulator that is grown on a sheet may meet it quite differently, and its screening of the sheet's gap isn't included.", "A stack has a gap if r²SCAN gives it over 0.3 eV at its one k-point. The others are averaged in, and the mean is unsound if they are the majority.", "The learned potential treated Ho as Y. DFT has Ho with its 4f shell in the core, so the edges leave out any 4f levels.", "By our own rule, a cell is partly crystallised if its cations' strongest Bragg peak is over half a perfect crystal's. Glassy ones have 0.15 to 0.4 of it, and some lie between.", "The hybrid's gaps of these glasses can miss those of real films by about 2 eV either way. Silica's is 9.9 eV against a measured 8.9 (Afanas'ev and Stesmans, 2000).", "The quick quench leaves defects in some films, such as molecules of water, or silicon with under four anions."], "this_stack": {"electron_barrier_ev": 2.702, "hole_barrier_ev": 1.231, "r2scan_gap_at_one_k_point_ev": 1.302}, "mean_of_all_stacks": {"electron_barrier_ev": 3.032, "hole_barrier_ev": 0.902, "percent_with_a_gap": 100.0}, "partly_crystallised": false, "strongest_bragg_peak_of_the_cations": 0.17, "closest_pair_across_without_hydrogen": {"atoms": "Se–O", "angstrom": 2.87}, "hydrogens_on_no_anion": 0, "oxygens_with_two_or_more_hydrogens": 0, "quench_ps": 15.6, "structure_from_learned_potential": {"lattice_angstrom": [[11.46, 0.0, 0.0], [-5.73, 9.924, 0.0], [0.0, 0.0, 24.716]], "sites_fractional": [["Mo", 0.1855, 0.6624, 0.068], ["Se", 0.8519, 0.3286, 0.9992], ["Se", 0.8515, 0.3263, 0.1344], ["Mo", 0.351, 0.9935, 0.0665], ["Se", 0.0198, 0.6599, 0.0006], ["Se", 0.0177, 0.6591, 0.1353], ["Mo", 0.1812, 0.1572, 0.0653], ["Se", 0.8516, 0.8236, 0.0018], ["Se", 0.8507, 0.826, 0.1345], ["Mo", 0.3526, 0.4956, 0.0673], ["Se", 0.0149, 0.1584, 0.999], ["Se", 0.0182, 0.16, 0.1339], ["Mo", 0.5176, 0.827, 0.0679], ["Se", 0.1846, 0.4953, 0.0013], ["Se", 0.1823, 0.4918, 0.1332], ["Mo", 0.5209, 0.3272, 0.0653], ["Se", 0.1826, 0.99, 0.9994], ["Se", 0.182, 0.9931, 0.1327], ["Mo", 0.6831, 0.6589, 0.0681], ["Se", 0.3513, 0.3285, 0.9998], ["Se", 0.3517, 0.322, 0.1304], ["Mo", 0.8509, 0.9931, 0.0673], ["Se", 0.5188, 0.6613, 0.0004], ["Se", 0.5172, 0.6607, 0.1352], ["Mo", 0.6861, 0.1616, 0.0667], ["Se", 0.3514, 0.8265, 0.0002], ["Se", 0.3519, 0.8295, 0.1347], ["Mo", 0.8528, 0.4937, 0.0672], ["Se", 0.5186, 0.1595, 0.9988], ["Se", 0.5197, 0.1619, 0.1323], ["Mo", 0.0183, 0.8242, 0.0677], ["Se", 0.6877, 0.4956, 0.0001], ["Se", 0.6842, 0.4918, 0.1339], ["Mo", 0.0159, 0.325, 0.0667], ["Se", 0.6836, 0.9934, 0.0009], ["Se", 0.6856, 0.9948, 0.1342], ["Mg", 0.3679, 0.6839, 0.6728], ["O", 0.1433, 0.4095, 0.7681], ["O", 0.899, 0.3987, 0.4029], ["O", 0.8758, 0.5603, 0.8957], ["O", 0.2143, 0.0452, 0.7744], ["O", 0.9824, 0.4056, 0.281], ["O", 0.3665, 0.2134, 0.3309], ["Ho", 0.8107, 0.3972, 0.3218], ["O", 0.5689, 0.2227, 0.7988], ["Mg", 0.1172, 0.0251, 0.8461], ["Ho", 0.7581, 0.02, 0.68], ["O", 0.8067, 0.5794, 0.7996], ["Ho", 0.5, 0.0849, 0.316], ["O", 0.6275, 0.7245, 0.5675], ["Mg", 0.9506, 0.9786, 0.4332], ["Mg", 0.5472, 0.8283, 0.5899], ["O", 0.1541, 0.6972, 0.8012], ["O", 0.3025, 0.2567, 0.4365], ["Mg", 0.9303, 0.2317, 0.4302], ["O", 0.6995, 0.08, 0.2827], ["O", 0.8495, 0.7181, 0.5968], ["O", 0.417, 0.5407, 0.6583], ["Ho", 0.5242, 0.2265, 0.5415], ["O", 0.2745, 0.6364, 0.2644], ["Mg", 0.9958, 0.6735, 0.8381], ["O", 0.1912, 0.6042, 0.3695], ["O", 0.1824, 0.8377, 0.5673], ["Mg", 0.8193, 0.536, 0.7246], ["O", 0.0465, 0.5192, 0.5641], ["O", 0.6029, 0.2225, 0.3849], ["O", 0.8481, 0.3826, 0.755], ["Ho", 0.5077, 0.3805, 0.3902], ["O", 0.6335, 0.4205, 0.4747], ["O", 0.0822, 0.384, 0.483], ["Ho", 0.5545, 0.5559, 0.5132], ["Ho", 0.944, 0.2868, 0.5541], ["O", 0.6252, 0.4737, 0.7098], ["O", 0.3553, 0.4502, 0.3441], ["O", 0.9258, 0.8787, 0.2763], ["O", 0.0978, 0.3014, 0.383], ["Mg", 0.5835, 0.7887, 0.7524], ["O", 0.5684, 0.4365, 0.585], ["O", 0.1498, 0.334, 0.8851], ["O", 0.8265, 0.222, 0.8403], ["O", 0.5317, 0.8629, 0.6683], ["Mg", 0.8002, 0.0381, 0.84], ["Ho", 0.3598, 0.8525, 0.5132], ["O", 0.3203, 0.0071, 0.6766], ["Mg", 0.3048, 0.7982, 0.3824], ["O", 0.9394, 0.6173, 0.2998], ["Ho", 0.3702, 0.386, 0.8697], ["Ho", 0.4656, 0.6164, 0.2898], ["Ho", 0.8747, 0.862, 0.7688], ["O", 0.6399, 0.1408, 0.6923], ["O", 0.6622, 0.78, 0.3259], ["O", 0.7086, 0.987, 0.7693], ["Ho", 0.0258, 0.4473, 0.706], ["O", 0.7226, 0.5291, 0.3701], ["Mg", 0.766, 0.2965, 0.6533], ["Mg", 0.1196, 0.1435, 0.7481], ["Ho", 0.8446, 0.8961, 0.5462], ["Mg", 0.6035, 0.5215, 0.785], ["Ho", 0.2584, 0.0247, 0.4227], ["Mg", 0.3261, 0.4505, 0.7316], ["O", 0.7383, 0.8056, 0.6916], ["O", 0.7445, 0.2998, 0.5734], ["O", 0.8246, 0.0227, 0.3926], ["Mg", 0.021, 0.283, 0.8258], ["O", 0.7952, 0.7942, 0.4607], ["Mg", 0.1989, 0.2132, 0.3647], ["Ho", 0.0691, 0.5654, 0.4469], ["Mg", 0.0693, 0.8093, 0.5047], ["O", 0.4382, 0.0719, 0.4749], ["O", 0.9471, 0.105, 0.4971], ["Ho", 0.2815, 0.4744, 0.4264], ["Mg", 0.7025, 0.1736, 0.7699], ["O", 0.2369, 0.2602, 0.6889], ["O", 0.0386, 0.0035, 0.6012], ["Mg", 0.4821, 0.0034, 0.6545], ["Ho", 0.8493, 0.5305, 0.5721], ["O", 0.5037, 0.0251, 0.5758], ["Ho", 0.14, 0.9908, 0.2933], ["O", 0.589, 0.5355, 0.2632], ["O", 0.6187, 0.2866, 0.2742], ["O", 0.3222, 0.1767, 0.5681], ["O", 0.2791, 0.9344, 0.3427], ["O", 0.0835, 0.1571, 0.2894], ["Ho", 0.1786, 0.8364, 0.7348], ["Mg", 0.7884, 0.6217, 0.4389], ["Ho", 0.4562, 0.3167, 0.2517], ["O", 0.9621, 0.032, 0.7024], ["Ho", 0.4195, 0.2056, 0.7441], ["Mg", 0.1645, 0.6847, 0.6068], ["O", 0.5724, 0.9064, 0.4888], ["Mg", 0.2315, 0.526, 0.5413], ["O", 0.3429, 0.4402, 0.5245], ["Ho", 0.7535, 0.3863, 0.844], ["O", 0.3991, 0.3725, 0.7835], ["O", 0.9987, 0.094, 0.8141], ["Mg", 0.219, 0.0033, 0.6058], ["O", 0.5169, 0.5879, 0.4287], ["O", 0.9232, 0.2527, 0.6548], ["Mg", 0.6696, 0.0658, 0.5357], ["Ho", 0.1669, 0.1944, 0.5119], ["O", 0.3178, 0.4207, 0.2387], ["O", 0.0927, 0.9808, 0.4841], ["Ho", 0.6388, 0.6155, 0.6463], ["O", 0.9257, 0.6241, 0.4867], ["Mg", 0.9326, 0.8607, 0.6557], ["O", 0.3437, 0.0765, 0.2422], ["O", 0.9738, 0.7749, 0.7158], ["O", 0.5034, 0.9161, 0.379], ["O", 0.3955, 0.6506, 0.7501], ["O", 0.364, 0.5833, 0.8661], ["Mg", 0.2581, 0.6029, 0.8046], ["Ho", 0.7852, 0.6727, 0.2989], ["Ho", 0.8488, 0.007, 0.3072], ["Ho", 0.1391, 0.3685, 0.2972], ["O", 0.2877, 0.6435, 0.475], ["O", 0.3428, 0.7055, 0.5854], ["O", 0.6742, 0.7175, 0.8009], ["Ho", 0.7638, 0.6789, 0.8781], ["O", 0.0872, 0.0144, 0.3759], ["O", 0.2815, 0.1603, 0.8841], ["Mg", 0.7342, 0.3367, 0.4419], ["Mg", 0.5847, 0.0639, 0.4333], ["O", 0.1332, 0.2983, 0.5851], ["Mg", 0.0559, 0.1659, 0.6441], ["Ho", 0.3458, 0.359, 0.612], ["O", 0.1994, 0.8125, 0.4483], ["O", 0.8804, 0.4956, 0.6563], ["Ho", 0.6295, 0.8234, 0.4141], ["O", 0.1832, 0.665, 0.6833], ["O", 0.5899, 0.4741, 0.8681], ["O", 0.7551, 0.0057, 0.588], ["O", 0.9755, 0.8343, 0.8435], ["O", 0.7527, 0.8836, 0.8887], ["Mg", 0.0989, 0.602, 0.2996], ["O", 0.7546, 0.1946, 0.4768], ["H", 0.3445, 0.0361, 0.2081], ["H", 0.3013, 0.4349, 0.2018], ["H", 0.7203, 0.1346, 0.2505], ["H", 0.2701, 0.6373, 0.2254], ["H", 0.1553, 0.4035, 0.9086], ["H", 0.7672, 0.916, 0.9254], ["H", 0.4517, 0.6633, 0.8664], ["H", 0.3504, 0.1362, 0.8801]]}, "structure_after_r2scan": {"lattice_angstrom": [[11.46, 0.0, 0.0], [-5.73, 9.924, 0.0], [0.0, 0.0, 24.716]], "sites_fractional": [["Mo", 0.1796, 0.6334, 0.067], ["Se", 0.8472, 0.2987, 0.9978], ["Se", 0.8468, 0.2971, 0.1333], ["Mo", 0.347, 0.9651, 0.0652], ["Se", 0.014, 0.6292, 0.9975], ["Se", 0.0124, 0.631, 0.1343], ["Mo", 0.1781, 0.1299, 0.0646], ["Se", 0.8459, 0.7941, 0.9989], ["Se", 0.846, 0.7962, 0.1327], ["Mo", 0.3477, 0.466, 0.0667], ["Se", 0.0123, 0.1307, 0.9972], ["Se", 0.0126, 0.1296, 0.1327], ["Mo", 0.5136, 0.7982, 0.066], ["Se", 0.1804, 0.4672, 0.0004], ["Se", 0.1766, 0.4635, 0.1326], ["Mo", 0.5152, 0.2981, 0.0652], ["Se", 0.1788, 0.9625, 0.9977], ["Se", 0.1768, 0.9624, 0.1315], ["Mo", 0.6783, 0.6287, 0.066], ["Se", 0.3478, 0.3008, 0.9988], ["Se", 0.3471, 0.2948, 0.1317], ["Mo", 0.8464, 0.9639, 0.0652], ["Se", 0.5128, 0.6311, 0.9986], ["Se", 0.5142, 0.6326, 0.1339], ["Mo", 0.6807, 0.1318, 0.0655], ["Se", 0.3461, 0.7974, 0.9985], ["Se", 0.3481, 0.8007, 0.1334], ["Mo", 0.8484, 0.4651, 0.0659], ["Se", 0.514, 0.1314, 0.9976], ["Se", 0.5152, 0.1316, 0.1323], ["Mo", 0.0125, 0.7941, 0.0653], ["Se", 0.6823, 0.4641, 0.9982], ["Se", 0.6805, 0.4636, 0.1334], ["Mo", 0.0118, 0.2958, 0.0654], ["Se", 0.6786, 0.9648, 0.9986], ["Se", 0.6814, 0.9653, 0.133], ["Mg", 0.3687, 0.6923, 0.6717], ["O", 0.1413, 0.4153, 0.7662], ["O", 0.9034, 0.4154, 0.4039], ["O", 0.8731, 0.5685, 0.8961], ["O", 0.2142, 0.0524, 0.7738], ["O", 0.9787, 0.4046, 0.2851], ["O", 0.3747, 0.2211, 0.3354], ["Ho", 0.8076, 0.4032, 0.3238], ["O", 0.5696, 0.234, 0.7969], ["Mg", 0.1161, 0.0305, 0.8447], ["Ho", 0.7603, 0.028, 0.6793], ["O", 0.804, 0.5846, 0.7998], ["Ho", 0.5002, 0.0947, 0.3189], ["O", 0.6299, 0.7309, 0.5672], ["Mg", 0.9534, 0.9875, 0.4343], ["Mg", 0.5507, 0.8363, 0.5886], ["O", 0.1556, 0.7077, 0.801], ["O", 0.3064, 0.2663, 0.439], ["Mg", 0.9343, 0.2398, 0.4312], ["O", 0.6939, 0.0812, 0.2853], ["O", 0.8497, 0.7232, 0.5973], ["O", 0.4195, 0.5491, 0.6573], ["Ho", 0.5244, 0.2341, 0.5413], ["O", 0.2717, 0.6328, 0.2666], ["Mg", 0.9962, 0.6815, 0.8376], ["O", 0.1938, 0.61, 0.3717], ["O", 0.1873, 0.8482, 0.5675], ["Mg", 0.8198, 0.545, 0.7241], ["O", 0.0469, 0.5272, 0.5645], ["O", 0.6113, 0.2331, 0.3854], ["O", 0.8538, 0.3951, 0.757], ["Ho", 0.5096, 0.3899, 0.3939], ["O", 0.6349, 0.4282, 0.4752], ["O", 0.0864, 0.3949, 0.4835], ["Ho", 0.5558, 0.5627, 0.5138], ["Ho", 0.95, 0.2975, 0.5538], ["O", 0.6255, 0.483, 0.709], ["O", 0.3555, 0.4498, 0.3457], ["O", 0.9222, 0.8822, 0.2797], ["O", 0.1007, 0.3089, 0.3844], ["Mg", 0.5842, 0.7953, 0.7497], ["O", 0.5703, 0.4441, 0.5844], ["O", 0.1477, 0.337, 0.8848], ["O", 0.8239, 0.2283, 0.8399], ["O", 0.5352, 0.8707, 0.668], ["Mg", 0.7996, 0.0448, 0.8392], ["Ho", 0.3628, 0.8624, 0.5137], ["O", 0.3232, 0.0163, 0.6781], ["Mg", 0.3065, 0.8061, 0.3832], ["O", 0.9357, 0.619, 0.2988], ["Ho", 0.368, 0.3876, 0.867], ["Ho", 0.4633, 0.6181, 0.2939], ["Ho", 0.8739, 0.8719, 0.768], ["O", 0.6443, 0.1474, 0.6917], ["O", 0.6596, 0.7839, 0.3279], ["O", 0.7099, 0.9931, 0.7686], ["Ho", 0.0233, 0.454, 0.7044], ["O", 0.7231, 0.5381, 0.3709], ["Mg", 0.7653, 0.3017, 0.651], ["Mg", 0.1204, 0.1528, 0.7477], ["Ho", 0.8461, 0.9041, 0.5466], ["Mg", 0.6007, 0.527, 0.7838], ["Ho", 0.2611, 0.0319, 0.424], ["Mg", 0.3259, 0.4569, 0.7302], ["O", 0.7395, 0.8124, 0.6912], ["O", 0.7455, 0.307, 0.5719], ["O", 0.8231, 0.0253, 0.3939], ["Mg", 0.0199, 0.2897, 0.8247], ["O", 0.7962, 0.8021, 0.4619], ["Mg", 0.2059, 0.2237, 0.3672], ["Ho", 0.0725, 0.5753, 0.4491], ["Mg", 0.0716, 0.8183, 0.5057], ["O", 0.4425, 0.0821, 0.4747], ["O", 0.9519, 0.1146, 0.4978], ["Ho", 0.2821, 0.4837, 0.428], ["Mg", 0.7013, 0.1794, 0.7689], ["O", 0.2413, 0.2654, 0.6881], ["O", 0.0381, 0.0087, 0.6011], ["Mg", 0.484, 0.011, 0.6544], ["Ho", 0.8487, 0.5365, 0.5721], ["O", 0.5052, 0.0374, 0.5759], ["Ho", 0.1349, 0.996, 0.2961], ["O", 0.587, 0.5427, 0.264], ["O", 0.6173, 0.2918, 0.2748], ["O", 0.3243, 0.185, 0.5684], ["O", 0.2805, 0.9435, 0.344], ["O", 0.0821, 0.1609, 0.2909], ["Ho", 0.1786, 0.8442, 0.7346], ["Mg", 0.7913, 0.6299, 0.4401], ["Ho", 0.4524, 0.3217, 0.2578], ["O", 0.9621, 0.0405, 0.7025], ["Ho", 0.4145, 0.209, 0.7421], ["Mg", 0.1655, 0.6938, 0.6068], ["O", 0.5756, 0.9146, 0.4909], ["Mg", 0.2375, 0.5393, 0.5421], ["O", 0.3458, 0.4497, 0.5256], ["Ho", 0.7547, 0.3927, 0.8408], ["O", 0.396, 0.3754, 0.7825], ["O", 0.9983, 0.101, 0.8135], ["Mg", 0.2206, 0.012, 0.6061], ["O", 0.516, 0.5935, 0.4294], ["O", 0.9249, 0.2621, 0.6542], ["Mg", 0.6733, 0.0774, 0.5371], ["Ho", 0.1703, 0.2022, 0.5126], ["O", 0.317, 0.4211, 0.2405], ["O", 0.0973, 0.9903, 0.4848], ["Ho", 0.6399, 0.6227, 0.6452], ["O", 0.9284, 0.6325, 0.4881], ["Mg", 0.9324, 0.8658, 0.6556], ["O", 0.3359, 0.089, 0.2436], ["O", 0.9749, 0.7835, 0.7171], ["O", 0.5051, 0.923, 0.3809], ["O", 0.396, 0.6567, 0.7491], ["O", 0.3576, 0.5818, 0.8643], ["Mg", 0.256, 0.6089, 0.8021], ["Ho", 0.782, 0.6756, 0.3001], ["Ho", 0.8417, 0.0081, 0.3096], ["Ho", 0.1374, 0.3696, 0.2995], ["O", 0.2917, 0.6541, 0.4758], ["O", 0.3448, 0.7169, 0.5859], ["O", 0.6737, 0.7248, 0.8003], ["Ho", 0.7624, 0.6848, 0.8751], ["O", 0.0921, 0.0255, 0.3777], ["O", 0.2791, 0.1636, 0.884], ["Mg", 0.7389, 0.345, 0.4435], ["Mg", 0.5903, 0.0721, 0.434], ["O", 0.1355, 0.3045, 0.5851], ["Mg", 0.0575, 0.1718, 0.6436], ["Ho", 0.3475, 0.3674, 0.6111], ["O", 0.2024, 0.8216, 0.4494], ["O", 0.8791, 0.5005, 0.6562], ["Ho", 0.6291, 0.8288, 0.4162], ["O", 0.182, 0.673, 0.6837], ["O", 0.5851, 0.482, 0.8682], ["O", 0.7579, 0.0127, 0.5884], ["O", 0.9743, 0.8406, 0.8424], ["O", 0.7687, 0.8957, 0.889], ["Mg", 0.0956, 0.602, 0.3027], ["O", 0.7611, 0.2026, 0.4769], ["H", 0.338, 0.0481, 0.21], ["H", 0.2988, 0.4362, 0.2039], ["H", 0.7223, 0.1458, 0.256], ["H", 0.2666, 0.6326, 0.2275], ["H", 0.1665, 0.42, 0.902], ["H", 0.8316, 0.9405, 0.9182], ["H", 0.4473, 0.6591, 0.8618], ["H", 0.3485, 0.1408, 0.8775]]}, "definitions": "The barrier for holes is the channel's valence edge less the insulator's, and that for electrons is the insulator's conduction edge less the channel's. By our own rule, the glass's valence edge passes over one filled level for every 20 anions, which in oxides usually puts it 0.2 to 0.7 eV under the highest, and with nitrogen can put it further. Its conduction edge passes over up to as many empty levels that are spread over fewer than ten atoms.", "run_times": ["r²SCAN and HSE06 on the channel in our DFT code, 2 runs (3 to 12 atoms): 10 to 58 s each on 16 vCPUs (AMD EPYC).", "melt, quench and vibrations of the glass with PET-MAD, 6 runs (108 atoms): 974 to 2,386 s each on 4 vCPUs (AMD EPYC, Intel Xeon).", "r²SCAN relaxation of the glass in our DFT code, 6 runs (108 atoms): 104 to 237 s each on 16 vCPUs (AMD EPYC).", "levels of the glass in our DFT code, once with HSE06 and twice with dielectric-dependent PBE0, 6 runs (108 atoms): 249 to 486 s each on 16 vCPUs (AMD EPYC, Intel Xeon).", "melt and quench of the film with PET-MAD, 16 runs (147 atoms): 894 to 2,949 s each on 4 vCPUs (AMD EPYC, Intel Xeon).", "relaxation of the sheet on the film with PET-MAD and D3, 16 runs (183 atoms): 288 to 731 s each on 4 vCPUs (AMD EPYC, Intel Xeon).", "r²SCAN+rVV10 relaxation of the stack in our DFT code, 16 runs (183 atoms): 102 to 398 s each on 16 vCPUs (AMD EPYC, Intel Xeon)."]}